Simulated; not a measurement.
{"formula": "Pd9ZnSb2", "space_group": "P4/mmm", "property": "Bader charges", "method": {"name": "r²SCAN, with Bader's analysis of the density", "program": "our DFT code", "known_error": "In our tests on over 100 crystals, our DFT code's and VASP's mean charges of an element differed by 0.01 e in the median, and by about 0.3 e at most, in perchlorates, where our DFT code's match a calculation with all the electrons."}, "notes": ["A Bader charge is not an oxidation state: in a salt it's usually smaller, and in an alloy it also counts how the atoms share the space.", "Our own script averages the atoms' charges, and gives any maximum of the density on a bond between two like atoms of a non-metal or metalloid to those atoms.", "Electrons between the atoms, as in an electride, count as an atom's unless the density has a maximum there.", "The values leave out spin–orbit coupling."], "structure": {"cell": {"a": 3.985, "c": 11.828}, "sites": [["Pd", "1a", 0, 0, 0], ["Pd", "2e", 0, 0.5, 0.5], ["Pd", "2g", 0, 0, 0.3337], ["Pd", "4i", 0, 0.5, 0.1602], ["Zn", "1c", 0.5, 0.5, 0], ["Sb", "2h", 0.5, 0.5, 0.3213]], "relaxed_in": "r²SCAN", "starting_structure": "a calculated one from the Alexandria database"}, "values": {"mean_charges_e": {"Pd": -0.21, "Zn": 0.53, "Sb": 0.7}, "mean_basin_volumes_Å3": {"Pd": 15.8, "Zn": 11.7, "Sb": 16.8}}, "ground_state": {"method": "r²SCAN", "program": "our DFT code", "energy_above_hull_meV_per_atom": 25, "magnetic_order": "none"}, "run_times": {"this_property": ["Our DFT code, r²SCAN single point with Bader charges (12 atoms, 486 k-points): 36 s on 4 vCPUs (AMD EPYC)."]}}